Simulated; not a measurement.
{"material": "amorphous B₆₉Mg₃₁ oxide", "family": "silicate glasses and oxynitrides", "design": {"base": "B", "second": "Mg", "second_percent": 31, "third": null, "third_percent": 0, "fourth": null, "fourth_percent": 0, "nitrogen": 0}, "nominal_atomic_percent": {"B": 29.42, "Mg": 13.22, "O": 57.36}, "method": "One cell of this glass, which learned potentials quenched from the melt and DFT then relaxed. One cell's values scatter about the glass's. Springs kept the hot anions from pairing. So fast a quench leaves more disorder than a real glass has, and the composition may really crystallise or unmix. VASP then calculated the cells in r²SCAN+rVV10 at one k-point, without spin. A cell counts as relaxed if no force is over 0.15 eV/Å. A learned potential proposes how the ions follow a strain or a field, and directions in which it slides are pinned. That can leave one cell's modulus a fifth too high. The moduli are Voigt's averages, an upper bound. Neighbours are counted within 1.32 times the cation's usual distance to its three nearest anions, and their means are over the cations. The mean bond length averages each kind of bond's median. The formation energy is from the elements' crystals and molecules, whose runs had their own cutoff and k-meshes, with no correction. The electrons' responses are plain r²SCAN's. The spectrum is of independent electrons on a finer mesh, with the empty bands raised by HSE06's shift. Tauc's line is fitted where α is 30,000 to 200,000 per cm, and no gap is given where it ends well below the cells' lowest transitions. The index is at 633 nm, from ε∞ in a finite field, with that spectrum's dispersion.", "check_against_measurements": {"summary": "Against measurements on dense films and bulk glasses of oxides and oxynitrides, this method's mean error, and its root-mean-square error in a change, were: density 1% low and 5% (45 cases); Young's modulus 18% low and 21% (29 cases); index 1% high and 3% (34 cases); dielectric constant κ 3% low and 37% (76 cases); Tauc gap 13% low and 23% (31 cases, and 1 with no value). Over amorphous materials of all sorts, they were 1% high and 2% for 50 bond lengths, and 1% high and 13% for 53 coordination numbers. No formation energy or thermal conductivity was compared.", "properties": {"density": {"bar": "met", "least_change_taken_as_resolved": "12%"}, "Young's modulus": {"bar": "missed, with an error in a change of 21% (23% among films), against a bar of 11% and 64% for predicting no change", "least_change_taken_as_resolved": "26%"}, "refractive index": {"bar": "missed, with an error in a change of 4.1% among films, against a bar of 3.5% and 19% for predicting no change", "least_change_taken_as_resolved": "7%"}, "dielectric constant κ": {"bar": "missed, with an error in a change of 37% (45% among films), against a bar of 15% and 90% for predicting no change", "least_change_taken_as_resolved": "57%"}, "Tauc gap": {"bar": "missed, with an error in a change of 23%, against a bar of 9% and 39% for predicting no change", "least_change_taken_as_resolved": "26%"}, "mean bond length": {"bar": "missed, with an error in a change of 2.7% among films, against a bar of 2% and 22% for predicting no change", "least_change_taken_as_resolved": "4%"}, "mean coordination number": {"bar": "missed, with an error in a change of 13% (15% among films), against a bar of 10% and 69% for predicting no change", "least_change_taken_as_resolved": "17%"}}}, "atoms_in_the_cell": {"B": 30, "Mg": 14, "O": 59}, "density_g_per_cm3": 2.28, "youngs_modulus_gpa": 48.019, "mean_coordination": 3.75, "mean_bond_length_angstrom": 1.684, "formation_energy_ev_per_atom": -2.642, "bulk_modulus_gpa": 50.554, "shear_modulus_gpa": 17.895, "failures": [], "structure_from_the_learned_potential": {"cubic_cell_side_angstrom": 10.568, "positions_angstrom": {"B": [[6.05, 10.408, 3.533], [0.346, 1.209, 9.833], [1.568, 6.033, 1.985], [2.946, 7.984, 1.414], [8.126, 6.824, 7.32], [5.486, 9.735, 6.496], [7.89, 1.053, 4.127], [0.912, 4.826, 6.982], [10.284, 2.444, 0.422], [9.706, 7.897, 8.922], [7.212, 8.581, 2.388], [8.042, 5.874, 5.015], [3.477, 8.571, 8.719], [1.734, 10.057, 8.561], [3.78, 3.848, 4.904], [7.531, 2.071, 2.008], [7.433, 0.735, 10.415], [6.055, 8.904, 8.494], [0.03, 4.123, 2.133], [7.874, 8.76, 10.471], [3.32, 9.033, 5.44], [1.976, 2.671, 7.107], [5.07, 6.054, 3.001], [1.87, 0.303, 6.116], [2.228, 4.197, 8.913], [6.293, 2.142, 8.804], [6.182, 5.76, 8.364], [10.201, 10.145, 5.85], [4.809, 1.911, 0.249], [9.077, 7.307, 3.256]], "Mg": [[4.086, 6.56, 6.104], [1.3, 8.07, 3.733], [8.266, 8.836, 5.521], [7.548, 1.109, 6.833], [5.725, 7.173, 0.33], [4.163, 1.336, 5.263], [4.982, 2.809, 2.991], [6.22, 4.057, 6.38], [8.56, 3.568, 3.939], [1.009, 7.755, 6.77], [4.207, 9.975, 1.68], [1.514, 4.661, 4.492], [4.659, 4.399, 0.026], [1.87, 6.583, 9.568]], "O": [[4.651, 8.825, 5.84], [1.078, 3.514, 6.472], [0.817, 5.012, 1.443], [2.531, 1.578, 6.493], [8.228, 1.125, 2.783], [9.123, 8.227, 10.085], [7.368, 7.983, 1.176], [7.0, 0.949, 9.103], [8.991, 10.4, 6.41], [10.463, 3.987, 3.456], [1.909, 9.849, 7.212], [5.489, 0.481, 6.423], [7.88, 6.929, 5.921], [5.111, 6.384, 4.204], [6.999, 3.128, 2.66], [3.115, 7.401, 8.168], [0.618, 5.82, 6.159], [0.572, 0.553, 5.677], [5.278, 2.59, 9.603], [7.366, 1.841, 0.674], [5.434, 5.639, 7.245], [1.212, 4.994, 8.33], [6.077, 9.379, 2.602], [1.92, 6.157, 3.261], [0.724, 0.334, 8.913], [3.249, 4.842, 5.645], [7.109, 10.468, 4.441], [4.786, 0.607, 0.362], [2.446, 2.954, 8.364], [5.008, 3.198, 5.132], [5.03, 0.713, 3.452], [10.426, 8.836, 5.399], [6.564, 9.114, 7.21], [6.742, 8.431, 9.549], [8.042, 8.317, 3.437], [4.722, 9.131, 8.601], [0.449, 7.681, 8.741], [2.068, 6.938, 1.011], [7.739, 4.634, 5.353], [2.646, 8.852, 2.412], [3.107, 3.297, 3.856], [7.58, 5.936, 8.166], [5.745, 5.703, 9.639], [4.108, 8.154, 0.734], [9.762, 2.01, 9.76], [2.872, 10.302, 5.133], [8.974, 7.792, 7.71], [9.8, 3.325, 1.291], [4.44, 2.851, 1.163], [0.883, 1.647, 0.478], [8.127, 1.96, 5.048], [2.546, 9.392, 9.407], [10.235, 7.587, 2.78], [7.933, 10.134, 0.268], [2.575, 7.912, 5.374], [2.897, 4.8, 9.872], [8.608, 6.089, 3.78], [5.127, 5.725, 1.771], [6.699, 2.73, 7.672]]}}, "structure_relaxed_by_dft": {"cubic_cell_side_angstrom": 10.542, "positions_angstrom": {"B": [[6.031, 10.369, 3.538], [0.332, 1.21, 9.795], [1.561, 6.02, 1.973], [2.945, 7.966, 1.4], [8.122, 6.809, 7.307], [5.489, 9.709, 6.483], [7.883, 1.048, 4.128], [0.878, 4.82, 6.96], [10.234, 2.45, 0.405], [9.713, 7.892, 8.906], [7.2, 8.549, 2.394], [8.016, 5.857, 5.002], [3.499, 8.57, 8.71], [1.722, 10.032, 8.529], [3.749, 3.847, 4.9], [7.505, 2.075, 2.004], [7.406, 0.73, 10.392], [6.07, 8.887, 8.475], [0.017, 4.115, 2.122], [7.872, 8.731, 10.455], [3.323, 9.003, 5.417], [1.951, 2.662, 7.087], [5.058, 6.039, 3.012], [1.868, 0.303, 6.084], [2.207, 4.191, 8.897], [6.27, 2.138, 8.775], [6.178, 5.739, 8.353], [10.18, 10.123, 5.817], [4.79, 1.898, 0.249], [9.067, 7.276, 3.235]], "Mg": [[4.067, 6.552, 6.128], [1.294, 8.053, 3.719], [8.235, 8.822, 5.508], [7.556, 1.122, 6.833], [5.72, 7.143, 0.333], [4.158, 1.327, 5.264], [4.951, 2.805, 2.99], [6.187, 4.041, 6.355], [8.537, 3.566, 3.941], [0.985, 7.736, 6.735], [4.204, 9.946, 1.694], [1.499, 4.64, 4.48], [4.638, 4.388, 0.036], [1.887, 6.572, 9.537]], "O": [[4.658, 8.796, 5.817], [1.044, 3.502, 6.453], [0.807, 5.0, 1.428], [2.524, 1.58, 6.468], [8.201, 1.123, 2.778], [9.128, 8.216, 10.071], [7.359, 7.945, 1.185], [6.976, 0.938, 9.076], [8.977, 10.376, 6.4], [10.428, 3.975, 3.448], [1.89, 9.82, 7.178], [5.483, 0.484, 6.425], [7.874, 6.917, 5.907], [5.109, 6.353, 4.221], [6.969, 3.127, 2.67], [3.15, 7.388, 8.165], [0.578, 5.811, 6.132], [0.576, 0.556, 5.623], [5.25, 2.582, 9.573], [7.334, 1.842, 0.672], [5.431, 5.629, 7.23], [1.197, 5.0, 8.307], [6.051, 9.327, 2.617], [1.918, 6.14, 3.251], [0.705, 0.328, 8.882], [3.228, 4.832, 5.663], [7.094, 10.433, 4.443], [4.793, 0.59, 0.369], [2.405, 2.943, 8.351], [4.98, 3.182, 5.112], [5.018, 0.708, 3.449], [10.396, 8.809, 5.36], [6.575, 9.084, 7.183], [6.746, 8.391, 9.526], [8.041, 8.301, 3.436], [4.74, 9.138, 8.572], [0.486, 7.687, 8.715], [2.063, 6.926, 0.998], [7.713, 4.619, 5.35], [2.652, 8.827, 2.413], [3.072, 3.317, 3.839], [7.578, 5.927, 8.161], [5.738, 5.676, 9.628], [4.107, 8.14, 0.712], [9.697, 1.988, 9.73], [2.881, 10.275, 5.11], [8.979, 7.773, 7.693], [9.748, 3.324, 1.28], [4.417, 2.836, 1.166], [0.887, 1.688, 0.447], [8.123, 1.958, 5.047], [2.557, 9.396, 9.377], [10.223, 7.546, 2.746], [7.908, 10.106, 0.281], [2.568, 7.885, 5.367], [2.886, 4.792, 9.852], [8.578, 6.067, 3.762], [5.103, 5.723, 1.776], [6.69, 2.735, 7.652]]}}, "run_times": ["melt and quench on the learned potential PET-MAD-S 1.6 (with VASP's single points, to correct its pressure), 6 runs (101 to 103 atoms): 3,315 to 6,963 s each on 4 vCPUs (AMD EPYC).", "r²SCAN+rVV10 relaxation in VASP, 6 runs (101 to 103 atoms): 221 to 2,134 s each on 16 vCPUs (AMD EPYC).", "r²SCAN response to a field in VASP, 4 runs (101 to 103 atoms): 800 to 1,010 s each on 16 vCPUs (AMD EPYC, Intel Xeon).", "r²SCAN+rVV10 force constants in VASP, 4 runs (101 to 103 atoms): 411 to 569 s each on 16 vCPUs (AMD EPYC, Intel Xeon).", "r²SCAN+rVV10 elastic constants in VASP, 6 runs (101 to 103 atoms): 339 to 780 s each on 16 vCPUs (AMD EPYC, Intel Xeon).", "HSE06 levels in VASP, 4 runs (101 to 103 atoms): 109 to 197 s each on 16 vCPUs (AMD EPYC).", "r²SCAN optical spectrum in VASP, 4 runs (101 to 103 atoms): 386 to 818 s each on 16 vCPUs (AMD EPYC, Intel Xeon).", "r²SCAN response to a field in VASP (again, by damped steps, as the Born charges had missed their sum rule) (103 atoms): 845 s on 16 vCPUs (Intel Xeon)."]}